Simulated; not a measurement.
{"formula": "Ba2CuWO6", "space_group": "I4/mmm", "property": "infrared spectrum", "method": {"name": "r²SCAN, from the harmonic vibrations at Γ and the Born charges, with those charges from Berry phases, and with the electronic permittivity in HSE06", "program": "dft", "known_error": "In our tests of r²SCAN on 200 measured infrared and Raman lines of 41 crystals, half of the frequencies were within 1.6% and nine in ten within 7%, soft ones worst, but no intensity was compared with a measurement; none of those tests was on a magnet."}, "notes": ["In our tests HSE06's electronic permittivity was 5% below the measured one in MnO, and 7 to 25% below PBEsol+U's in four oxides.", "By symmetry, the optical modes are 2A1g + 2B1g + B2g + 3Eg, seen in Raman spectra alone; 4A2u + 5Eu, seen in infrared spectra alone; and A2g + B1u, seen in neither.", "Only a few kinds of bond are examined in naming a mode's motion, so it may also stretch others.", "The magnetic order has less symmetry than the atoms, and the modes are averaged over its domains, so any splitting that it causes is left out.", "The lines are at their harmonic, transverse frequencies. Stability away from Γ wasn't calculated. Intensities are areas, averaged over directions and for a mole of the formula as it's written. A relative one has the largest as 100, and is null where symmetry forbids the line. Brackets give the direction of the field that is absorbed. Only the main shares of the kinetic energy are given.", "The values leave out spin–orbit coupling.", "The remaining notes are on the crystal's structure and ground state.", "A measured crystal that otherwise matches it is reported with a distortion to a lower symmetry, which the calculated one lacks.", "r²SCAN can choose the wrong magnetic order, or give one to a crystal that really has none."], "caution": "Some of these results are doubtful; see the notes after them.", "values": {"infrared_active_lines": 9, "strongest_line_cm-1": 582, "its_intensity_km_per_mol": 3198, "total_intensity_km_per_mol": 11217, "highest_polar_longitudinal_frequency_cm-1": 745, "lines": [{"frequency_cm-1": 89, "symmetry": "A2g", "relative_intensity": null, "raman_active": false, "kinetic_energy": "O 100%"}, {"frequency_cm-1": 98, "symmetry": "B1g", "relative_intensity": null, "raman_active": true, "kinetic_energy": "Ba 100%"}, {"frequency_cm-1": 101, "symmetry": "Eg", "relative_intensity": null, "raman_active": true, "kinetic_energy": "Ba 54%, O 46%"}, {"frequency_cm-1": 117, "symmetry": "A2u (∥ c)", "relative_intensity": 14, "raman_active": false, "kinetic_energy": "Ba 52%, W 25%, O 23%"}, {"frequency_cm-1": 125, "symmetry": "Eu (⊥ c)", "relative_intensity": 7, "raman_active": false, "kinetic_energy": "Ba 54%, W 24%"}, {"frequency_cm-1": 141, "symmetry": "A2u (∥ c)", "relative_intensity": 6, "raman_active": false, "kinetic_energy": "Cu 88%"}, {"frequency_cm-1": 149, "symmetry": "Eg", "relative_intensity": null, "raman_active": true, "kinetic_energy": "O 54%, Ba 46%"}, {"frequency_cm-1": 235, "symmetry": "Eu (⊥ c)", "relative_intensity": 46, "raman_active": false, "kinetic_energy": "O 48%, Cu 47%"}, {"frequency_cm-1": 251, "symmetry": "B1u", "relative_intensity": null, "raman_active": false, "kinetic_energy": "O 100%"}, {"frequency_cm-1": 274, "symmetry": "Eu (⊥ c)", "relative_intensity": 9, "raman_active": false, "kinetic_energy": "O 52%, Cu 31%, W 16%"}, {"frequency_cm-1": 291, "symmetry": "Eu (⊥ c)", "relative_intensity": 95, "raman_active": false, "kinetic_energy": "O 76%, W 24%"}, {"frequency_cm-1": 323, "symmetry": "A2u (∥ c)", "relative_intensity": 37, "raman_active": false, "kinetic_energy": "O 63%, W 36%"}, {"frequency_cm-1": 416, "symmetry": "Eg", "relative_intensity": null, "raman_active": true, "kinetic_energy": "O 100%"}, {"frequency_cm-1": 437, "symmetry": "B1g", "relative_intensity": null, "raman_active": true, "kinetic_energy": "O 100%"}, {"frequency_cm-1": 555, "symmetry": "B2g", "relative_intensity": null, "raman_active": true, "kinetic_energy": "O 100%", "motion": "stretches W–O and Cu–O"}, {"frequency_cm-1": 565, "symmetry": "A2u (∥ c)", "relative_intensity": 37, "raman_active": false, "kinetic_energy": "O 93%", "motion": "stretches W–O"}, {"frequency_cm-1": 582, "symmetry": "Eu (⊥ c)", "relative_intensity": 100, "raman_active": false, "kinetic_energy": "O 98%", "motion": "stretches W–O and Cu–O"}, {"frequency_cm-1": 583, "symmetry": "A1g", "relative_intensity": null, "raman_active": true, "kinetic_energy": "O 100%", "motion": "stretches W–O"}, {"frequency_cm-1": 819, "symmetry": "A1g", "relative_intensity": null, "raman_active": true, "kinetic_energy": "O 100%", "motion": "stretches W–O and Cu–O"}]}, "structure": {"cell": {"a": 5.543, "c": 8.779}, "sites": [["Ba", "4d", 0, 0.5, 0.25], ["Cu", "2a", 0, 0, 0], ["W", "2b", 0, 0, 0.5], ["O", "4e", 0, 0, 0.2821], ["O", "8h", 0.2536, 0.2536, 0]], "relaxed_in": "r²SCAN", "starting_structure": "a calculated one from the Materials Project"}, "ground_state": {"method": "r²SCAN", "program": "dft", "energy_above_hull_meV_per_atom": 12, "magnetic_order": "antiferromagnetic"}, "notes_on_the_results": {"notes": ["The second strongest line, at 291 cm⁻¹, is 95% as strong as the strongest, so a small error could make them change places.", "The Born charges, as means over directions and each element's atoms, are 2.82 for Ba, 2.69 for Cu, 7.68 for W and −2.67 for O. A line's dipole needn't follow from the mean Born charges, since their principal values run from 2.08 to 3.00 for Cu and from −4.67 to −1.63 for O.", "The remaining notes are on the crystal's structure and ground state.", "Without a U, the gap in r²SCAN of a compound with moments on an open d shell can be several times too narrow."]}, "run_times": {"this_property": ["r²SCAN finite-difference Γ-point phonons with their ground state (20 atoms, 98 k-points, spin-polarised): 31 min on 16 vCPUs (AMD EPYC).", "r²SCAN single point with Berry-phase polarisation, 19 runs (20 atoms, 7×7×7 k-mesh, spin-polarised): 3.3 to 8.5 min each on 16 vCPUs (AMD EPYC), summing to 1.7 h.", "HSE06 single point (20 atoms, 32 k-points, spin-polarised): 59 s on 16 vCPUs (AMD EPYC).", "HSE06 DFPT permittivity and Born charges with their ground state (20 atoms, 32 k-points, spin-polarised): 18 min on 32 vCPUs (AMD EPYC).", "Together these used 45 vCPU-hours."]}}